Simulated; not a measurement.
{"formula": "Co4N", "space_group": "Pm-3m", "property": "surface energy and work function", "of": {"face": "(1 1 0)", "terminations": ["Co2N, with 2 Co at 1.31 Å beneath it as cut", "2 Co, with Co2N at 1.31 Å beneath it as cut"]}, "method": {"name": "r²SCAN on a slab", "program": "dft", "known_error": "In our r²SCAN tests on four faces of Fe and Ni, work functions were 0.25 to 1.0 eV too low, and Fe's mean surface energy matched measurement; other magnets' are untested."}, "notes": ["The slab was started in the crystal's magnetic order, and no other was tried at the face.", "The surface stress is rough: in our test on one face of a metal, it went from 0.8 to 1.9 N/m with the mesh and the thickness.", "The moments are sizes, for each element's outermost atoms, however deep those lie. Each is within a sphere whose radius is about 0.4 of its atom's shortest bond, so a change in that bond at the face changes the value by that alone.", "The cut breaks 61.8 Co–Co (2.62 Å) and 10.3 Co–N (1.85 Å) bonds per nm², for the two new faces together.", "The slab's two sides differ, so its energy and stress are their means, and any pair of numbers is in the order of the terminations.", "The slab is bare and stoichiometric. A learned potential (PET-OMat) chose its cut and starting positions, from which r²SCAN relaxed it, with its middle held. A reconstruction may have been missed, and no other thickness was tried.", "The remaining notes are on the crystal's structure and ground state.", "r²SCAN can give a metal moments that are too large, or that the real one lacks, and can choose the wrong order.", "r²SCAN puts the magnetic metals Cr, Fe and Co too low in energy beside many of their compounds, so this crystal's energy above the hull may be too high."], "values": {"mean_surface_energy_J_per_m2": 2.1, "work_function_eV": [4.51, 4.5], "mean_tensile_surface_stress_averaged_over_directions_N_per_m": 1.8, "outer_atoms_move_out_from_slab_middle_A": [{"Co": -0.19, "N": 0.06}, {"Co": -0.15}], "moment_within_spheres_of_topmost_atoms_μB": [{"Co": {"least": 1.74, "greatest": 2.13}}, {"Co": 1.92}], "their_moment_within_spheres_in_the_crystal_μB": [{"Co": {"least": 1.57, "greatest": 2.15}}, {"Co": 1.57}]}, "structure": {"cell": {"a": 3.704}, "sites": [["Co", "1a", 0, 0, 0], ["Co", "3c", 0, 0.5, 0.5], ["N", "1b", 0.5, 0.5, 0.5]], "relaxed_in": "r²SCAN", "starting_structure": "a calculated one from the Materials Cloud three-dimensional crystals database, as copied in the data set Massive Atomic Diversity", "slab": {"atoms": 20, "thickness_A": 10.5, "surface_cell": {"a": 3.7, "b": 5.24, "gamma": 90.0}}}, "ground_state": {"method": "r²SCAN", "program": "dft", "energy_above_hull_meV_per_atom": 94, "magnetic_order": "ferromagnetic"}, "notes_on_the_results": {"notes": ["Another cut of this face gives 2.06 J/m²."]}, "run_times": {"this_property": ["The learned potential PET-OMat, first guess at the structure, which DFT may not use (5 atoms): 7 s on 4 vCPUs (AMD EPYC).", "The learned potential PET-OMat, screening and relaxations of candidate slabs, 3 runs (at most 96 atoms): from 37 s (1 face) to 2.8 min (7 faces) on 16 vCPUs, summing to 4.0 min.", "r²SCAN relaxation in a fixed cell, 4 runs (spin-polarised, cell with vacuum): from 1.9 min (15 atoms, 100 k-points, 6 steps) to 74 min (40 atoms, 40 k-points, 15 steps) on 16 vCPUs (AMD EPYC), summing to 87 min.", "r²SCAN relaxation in a fixed cell (50 atoms, 28 k-points, spin-polarised, cell with vacuum, 12 steps): 93 min on 32 vCPUs (Intel Xeon).", "r²SCAN single point, 6 runs (spin-polarised): from 3.0 min (25 atoms, 121 k-points, cell with vacuum) to 19 min (40 atoms, 90 k-points, cell with vacuum) on 16 vCPUs, summing to 48 min.", "r²SCAN single point, 3 runs (5 atoms, spin-polarised): from 47 s (4,050 k-points) to 3.4 min (3,751 k-points) on 4 vCPUs (AMD EPYC), summing to 6.6 min.", "r²SCAN single point (20 atoms, 165 k-points, spin-polarised, cell with vacuum): 7.2 min on 32 vCPUs (AMD EPYC).", "Together these used 91 vCPU-hours.", "These runs were for 5 cuts of its faces together."]}}